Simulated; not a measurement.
{"formula": "Bi2Se2S", "space_group": "R-3m", "property": "refractive index and optical absorption", "method": {"name": "r²SCAN+rVV10 by independent particles, moved to HSE06's gap, without excitons, local fields, phonons or spin–orbit coupling", "program": "dft", "known_error": "In our test on PbTe, whose gap spin–orbit coupling nearly closes, this method falsely made it a solar cell of 28% efficiency."}, "notes": ["Local fields would lower the index and the absorption most for light polarised perpendicular to its layers. In our tests on four layered semiconductors, that index less the one within the layers was 0.2 to 0.6 too high, so a large birefringence may be half the real one, and a small one many times too small or of the wrong sign. If p, d or f levels of Bi form a band edge, spin–orbit coupling mixes them, which can brighten a weak or forbidden transition, though not one that parity forbids, and can shrink the spread between polarisations.", "The onsets share the error of HSE06's gap. In our tests on 56 compounds of Tl, Pb or Bi, HSE06 without spin–orbit coupling missed the measured gap by 0.5 eV on average, and was usually too wide.", "The remaining notes are on the crystal's structure and ground state.", "Without spin–orbit coupling, the gap in r²SCAN+rVV10 of a compound of Pb, Bi or Po can be far wider than the real one, as it is in PbTe and Bi₂Te₃.", "With spin–orbit coupling a gap in r²SCAN+rVV10 is usually too narrow, so it needn't be nearer the real one than the gap without."], "caution": "Some of these results are doubtful; see the notes after them.", "values": {"refractive_index_at_long_wavelengths": 3.86, "electronic_permittivity": 14.9, "refractive_index_at_589_nm": 5.14, "refractive_index_at_589_nm_by_polarisation": {"across c": 5.38, "along c": 4.62}, "birefringence_at_long_wavelengths": 0.226, "birefringence_at_589_nm": 0.753, "abbe_number": null, "onset_of_direct_absorption_at_1_per_μm_eV": 1.27, "onset_above_band_gap_eV": 0.46, "onset_of_direct_absorption_at_10_per_μm_eV": 2.04, "direct_absorption_at_589_nm_per_μm": 13, "efficiency_of_an_ideal_solar_cell_0.5_μm_thick_by_direct_absorption_percent": 19.6}, "structure": {"cell": {"a": 4.096, "c": 28.965}, "sites": [["Bi", "6c", 0, 0, 0.3962], ["Se", "6c", 0, 0, 0.216], ["S", "3a", 0, 0, 0]], "relaxed_in": "r²SCAN+rVV10", "starting_structure": "a calculated one from the Alexandria database"}, "ground_state": {"method": "r²SCAN+rVV10", "program": "dft", "energy_above_hull_meV_per_atom": 0, "magnetic_order": "none"}, "notes_on_the_results": {"notes": ["Spin–orbit coupling takes much of HSE06's gap, so this spectrum, which lacks it, may be far from the real one.", "Every transition is moved up by 0.22 eV, which makes the least direct gap 0.81 eV, as in HSE06. That is also its band gap.", "The transition across r²SCAN+rVV10's least direct gap, at Γ, is weak: its Kane energy 2|p|²/m is 0.55 eV, as a mean over polarisations (0.00 across c and 1.6 along c). The first transition at that point whose mean Kane energy is 1 eV or more lies 1.19 eV higher.", "Direct absorption that is under 1 per μm, but can still matter in a thick piece, begins at the least direct gap of 0.81 eV.", "Some polarisation reaches 1 per μm at 1.09 eV, and at 1.31 eV all of them do, a spread of 0.22 eV. By axis, it is first reached at 1.31 eV across c and 1.09 eV along c.", "Up to 8 eV, the mean ε₂, smoothed, has a peak of 38 at 3.3 eV.", "Light of 589 nm lies above the direct gap, so the index there is the real part of a complex one, which we haven't tested and which can change fast with the wavelength. The mean index rises by 0.6456 from 656 to 486 nm, for an Abbe number of 6.4, which doesn't count, since the crystal absorbs at or near those wavelengths.", "Sunlight (AM1.5G) offers 53.7 mA/cm² above the band gap of 0.81 eV, of which a film 500 nm thick on a mirror, with no reflection at its front, absorbs 40.9. With only the radiative loss of a perfect absorber with that gap, a film's efficiency would be 19.6%.", "Spin–orbit coupling, which is left out, narrows the least direct gap by 0.68 eV, and may move the onsets by as much. A solar cell's efficiency could be far from this one.", "Spin–orbit coupling may invert these bands, which would make this spectrum's edge false.", "The remaining notes are on the crystal's structure and ground state.", "Learned potentials relaxed some other structures of this formula and put them higher, and DFT didn't calculate them, so one may still be lower."]}, "run_times": {"this_property": ["HSE06 single point with band energies (5 atoms, 121 k-points, bands at 4 k-points): 48 s on 16 vCPUs (AMD EPYC).", "r²SCAN+rVV10 single point with independent-particle optics, 2 runs (5 atoms, 338 k-points): 15 s (1 k-point for the optics, 9 empty bands) and 15 min (26 empty bands) on 4 vCPUs (AMD EPYC).", "Together these used 73 vCPU-minutes."]}}